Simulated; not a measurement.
{"formula": "NaEuMo2O8", "space_group": "I-4", "property": "orbital make-up of the electronic states", "method": {"name": "r²SCAN, with Löwdin's projections of the states", "program": "our DFT code", "known_error": "In our tests on 61 crystals, our DFT code and VASP agreed within 0.05 eV on a centre and 1 point on a share nine times in ten, but another choice of orbitals often changes a share by 10 to 60% of itself, and typically moves a centre by 0.1 eV, or by 0.3 for an early metal's d and 0.7 for a metal's p."}, "notes": ["Our DFT code projects the states on free atoms' orbitals, made orthogonal by Löwdin's method, and our own script averages over energy, so counts and shares are approximate.", "A shell's centre is the mean energy of the middle 80% of its filled states, over all its element's atoms, and its marks are the means around their 10% and 90% points. Its count includes its share of the bonds, so a formally empty shell has one too.", "What a shell has below the lowest energy that is counted, as in the 2s bands of N, O and F, is left out, so its count can be short.", "Energies are from the valence-band top, and states are counted down to −12 eV. A shell may have gaps between its marks, so its centre is a mean and needn't be a level. Weight in a distant band can pull a mark far out, and the centre too.", "The shares of the highest filled and the lowest empty state are means over any states that are degenerate with them. Those within 0.3 eV can differ, since a flatter band nearby can outweigh that state.", "The rest of the states lies in shells that aren't named, such as most elements' outer s, or in no orbital, as between the atoms. Most metals' empty p shells aren't projected on, so their neighbours' counts and shares take in part of that weight.", "The d shell of Eu is wide enough to take in part of the neighbours' states, so its weight in the filled states can be too high.", "These states are calculated without spin–orbit coupling, which would split Eu 4f.", "The remaining notes are on the crystal's structure and ground state.", "r²SCAN puts Eu's filled 4f levels too high, which narrows the gap of a compound of divalent Eu or closes it, and its volume can be 5% too small. It also binds trivalent Eu too weakly, by about 0.6 eV for each Eu atom beyond its usual error, in our test against measurement.", "Beside the open 4f shell of trivalent Ce, Eu or Yb, the gap in r²SCAN usually opens at the 4f levels, and was 4 to 8 times too narrow in our tests on five oxides.", "r²SCAN can choose the wrong magnetic order, or give one to a crystal that really has none."], "caution": "The crystal's structure or ground state is in some doubt; see the notes after the results.", "structure": {"cell": {"a": 5.24, "c": 11.325}, "sites": [["Na", "2a", 0, 0, 0], ["Eu", "2c", 0, 0.5, 0.25], ["Mo", "2b", 0, 0, 0.5], ["Mo", "2d", 0, 0.5, 0.75], ["O", "8g", 0.1462, 0.2392, 0.4117], ["O", "8g", 0.1568, 0.7416, 0.8329]], "relaxed_in": "r²SCAN", "starting_structure": "a calculated one from the Materials Project"}, "values": {"filled_shells": {"Eu 5d": {"electrons_per_atom": 1.1, "centre_eV": -3.11, "lower_mark_eV": -4.6, "upper_mark_eV": -1.1}, "Eu 4f": {"electrons_per_atom": 6.2, "centre_eV": -0.94, "lower_mark_eV": -1.8, "upper_mark_eV": -0.3}, "Mo 4d": {"electrons_per_atom": 3.4, "centre_eV": -3.9, "lower_mark_eV": -4.7, "upper_mark_eV": -2.7}, "O 2p": {"electrons_per_atom": 4.8, "centre_eV": -2.14, "lower_mark_eV": -4.3, "upper_mark_eV": -0.4}}, "shares_within_0.3_eV_of_the_valence_band_top_percent": {"O 2p": 75, "Eu 4f": 22, "Mo 4d": 1, "the rest": 2}, "shares_within_0.3_eV_of_the_conduction_band_bottom_percent": {"Eu 4f": 86, "O 2p": 11, "Mo 4d": 1, "the rest": 2}, "shares_of_the_highest_filled_state_percent": {"O 2p": 86, "Eu 4f": 12, "the rest": 2}, "shares_of_the_lowest_empty_state_percent": {"Eu 4f": 89, "O 2p": 8, "Mo 4d": 1, "Eu 5d": 1, "the rest": 1}, "other_spins_edge_below_the_valence_band_top_eV": 0.12, "other_spins_edge_above_the_conduction_band_bottom_eV": 3.13, "top_and_bottom_have_opposite_spins": false}, "ground_state": {"method": "r²SCAN", "program": "our DFT code", "energy_above_hull_meV_per_atom": 0, "magnetic_order": "ferromagnetic", "kind_of_order_is_decided_in_this_method": false}, "notes_on_the_results": {"notes": ["The remaining notes are on the crystal's structure and ground state.", "Its Eu has a moment of about 6 μB, which marks it as trivalent, or nearly so. The real trivalent ion has no moment in its ground state, since its orbital moment, which is left out here, cancels its spin. r²SCAN also puts its one empty majority-spin 4f level at or just above the Fermi level, which closes any real gap or makes it far too narrow.", "The magnetic order is undecided, since the lowest states are too close to rank with confidence."]}, "run_times": {"this_property": ["Our DFT code, r²SCAN single point with density of states (12 atoms, 6×6×6 k-mesh, 12×12×12 k-mesh for the density of states, spin-polarised): 48 s on 16 vCPUs (AMD EPYC)."]}}